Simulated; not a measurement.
{"material": "CoAl(110) on ZnO(10−10) (wurtzite structure)", "family": "metal films on ceramics with which they would react", "design": {"metal": "CoAl(110)", "substrate": "ZnO(10-10)"}, "interface": "CoAl(110) on ZnO(10−10) (wurtzite structure)", "metal_structure": "caesium chloride", "model": "A clean film on a clean face, at 0 K. It is strained to a common cell with at least six of its atoms to a layer, and never to a smaller one or a multiple of that, even where the two lattices match, so it usually meets the face at many different sites. The work of adhesion is the work to part them, or twice the metal's surface energy if that is less. The contact angle follows from it by the Young–Dupré equation.", "method": "r²SCAN+rVV10 with PAW at 450 eV, in the DFT code. The learned potential PET-MAD searched for the face's reconstruction and the film's placing, and DFT relaxed the lowest that it found, with the ceramic's lower half held and the film's outer layers rigid. There is no dipole correction. Each material's crystal and surface energy, and an insulator's band edges, were calculated once beforehand, and aren't among this design's timed runs.", "check_against_measurements": {"summary": "This method failed its check. On 45 pairs that would react, changes in the work of adhesion were 1.3 J/m² from those of liquid drops, mostly read at second hand, where 0.45 was allowed and predicting none gives 0.94. Under half of the large changes had the right sign. The drops' works were divided by 0.78, for temperature. A real drop lies on the products of its reaction, while this film lies on the unreacted crystal. The angle was not scored, and the height and any barrier are unchecked.", "properties": {}}, "warnings": ["A barrier below about 1 eV may be no barrier at all, since r²SCAN's Fermi level stops near its own conduction edge, which lies up to 0.8 eV below HSE06's.", "The film is perfectly ordered, and none of its elements is let gather at a face. Its contact angle is only formal."], "caution": "Some of these results are doubtful; see the notes after them.", "work_of_adhesion_J_per_m2": 1.79, "work_to_part_J_per_m2": 1.79, "work_to_part_before_sides_relax_J_per_m2": 2.97, "work_to_part_by_PET_MAD_J_per_m2": 1.46, "given_back_as_sides_relax_J_per_m2": {"film": 0.18, "ceramic": 0.99}, "contact_angle_degrees": 109, "metal_surface_energy_J_per_m2": 2.67, "ceramic_surface_energy_mean_of_both_faces_J_per_m2": 1.3, "first_layer_above_highest_ceramic_atom_angstrom": 1.78, "first_layer_to_nearest_ceramic_atom": {"Al–Zn": {"least_angstrom": 2.5, "mean_angstrom": 2.65, "film_atoms": 3, "film_atoms_near_the_least": 2, "near_means_within_angstrom": 0.35}, "Al–O": {"least_angstrom": 1.91, "mean_angstrom": 2.57, "film_atoms": 3, "film_atoms_near_the_least": 1, "near_means_within_angstrom": 0.35}, "Co–Zn": {"least_angstrom": 2.42, "mean_angstrom": 2.57, "film_atoms": 3, "film_atoms_near_the_least": 2, "near_means_within_angstrom": 0.35}, "Co–O": {"least_angstrom": 2.1, "mean_angstrom": 2.55, "film_atoms": 3, "film_atoms_near_the_least": 2, "near_means_within_angstrom": 0.35}}, "in_the_top_angstrom_of_a_cell_of_the_bare_face": "2 O and 2 Zn", "area_angstrom2": 33.5, "film_principal_strains": [0.0645, -0.0655], "angle_as_laid_between_film_shortest_in_plane_bond_and_face_shortest_repeat_degrees": 21.9, "k_mesh": [5, 4, 1], "electron_barrier_with_HSE06_edges_eV": -0.02, "ceramic_HSE06_gap_on_its_mesh_eV": 2.56, "barrier_range_over_the_middle_atoms_eV": 0.55, "barrier_definition": "The bulk's HSE06 conduction edge, lined up on the electrostatic potential at the slab's middle atoms, less the slab's r²SCAN+rVV10 Fermi level. The range is the span of those atoms' line-ups. That span is between single sites of a thin, relaxed slab, and isn't the mean's error. In 173 test designs the innermost atoms alone moved the mean by at most about 0.25 eV.", "bulk_HSE06_and_r2SCAN_edges_seconds_on_16_CPUs": 14, "crystals": ["CoAl is indexed in Pm-3m, with a = 2.818 Å, as DFT relaxed it. It started from the Materials Project's entry mp-284, which PET-MAD relaxed first."], "structure_relaxed_by_PET_MAD": {"cell_angstrom": [[0.0, 5.195, 0.0], [-6.45, 0.0, 0.0], [0.0, 0.0, 25.613]], "elements": ["Zn", "Zn", "O", "O", "Zn", "Zn", "O", "O", "Zn", "Zn", "O", "O", "Zn", "Zn", "O", "O", "Zn", "Zn", "O", "O", "Zn", "Zn", "O", "O", "Al", "Al", "Al", "Co", "Co", "Co", "Al", "Al", "Al", "Co", "Co", "Co", "Al", "Al", "Al", "Co", "Co", "Co", "Al", "Al", "Al", "Co", "Co", "Co"], "positions_angstrom": [[-0.003, 0.166, 5.77], [-3.228, 0.166, 5.77], [-6.45, 1.986, 5.5], [-3.225, 1.986, 5.5], [-1.612, 2.583, 6.318], [-4.837, 2.583, 6.318], [-1.615, 4.55, 6.381], [-4.84, 4.55, 6.381], [-1.613, 0.002, 8.28], [-4.838, 0.002, 8.28], [-1.613, 1.973, 8.28], [-4.838, 1.973, 8.28], [-0.002, 2.601, 9.118], [-3.223, 2.591, 9.204], [-0.004, 4.572, 9.207], [-3.216, 4.59, 9.294], [0.026, 5.189, 11.027], [-3.241, 5.168, 11.194], [-0.016, 1.965, 10.962], [-3.257, 1.978, 11.081], [-1.583, 2.177, 12.095], [-4.943, 2.569, 12.024], [-1.531, 4.875, 12.352], [-4.891, 4.565, 12.097], [-6.85, 4.725, 13.892], [-11.114, 6.468, 14.169], [-8.967, 3.075, 14.204], [-8.925, 5.744, 14.15], [-6.787, 7.389, 14.208], [-11.1, 3.923, 14.091], [-7.875, 6.528, 16.131], [-5.728, 3.085, 16.118], [-10.03, 4.802, 16.101], [-7.871, 3.95, 16.136], [-5.747, 5.642, 16.125], [-10.037, 7.392, 16.137], [-6.806, 4.794, 18.121], [-11.106, 6.526, 18.121], [-8.956, 3.062, 18.121], [-8.956, 5.66, 18.121], [-6.806, 7.392, 18.121], [-11.106, 3.928, 18.121], [-7.881, 6.526, 20.113], [-5.731, 3.062, 20.113], [-10.031, 4.794, 20.113], [-7.881, 3.928, 20.113], [-5.731, 5.66, 20.113], [-10.031, 7.392, 20.113]]}, "structure_relaxed_by_DFT": {"cell_angstrom": [[0.0, 5.195, 0.0], [-6.45, 0.0, 0.0], [0.0, 0.0, 25.613]], "elements": ["Zn", "Zn", "O", "O", "Zn", "Zn", "O", "O", "Zn", "Zn", "O", "O", "Zn", "Zn", "O", "O", "Zn", "Zn", "O", "O", "Zn", "Zn", "O", "O", "Al", "Al", "Al", "Co", "Co", "Co", "Al", "Al", "Al", "Co", "Co", "Co", "Al", "Al", "Al", "Co", "Co", "Co", "Al", "Al", "Al", "Co", "Co", "Co"], "positions_angstrom": [[-0.003, 0.166, 5.77], [-3.228, 0.166, 5.77], [-6.45, 1.986, 5.5], [-3.225, 1.986, 5.5], [-1.612, 2.583, 6.318], [-4.837, 2.583, 6.318], [-1.615, 4.55, 6.381], [-4.84, 4.55, 6.381], [-1.613, 0.002, 8.28], [-4.838, 0.002, 8.28], [-1.613, 1.973, 8.28], [-4.838, 1.973, 8.28], [-0.004, 2.6, 9.126], [-3.223, 2.583, 9.211], [-0.003, 4.567, 9.193], [-3.212, 4.578, 9.259], [0.068, 5.163, 11.045], [-3.191, 5.152, 11.176], [-0.011, 1.926, 10.936], [-3.227, 1.95, 11.066], [-1.555, 2.189, 12.094], [-4.928, 2.515, 12.002], [-1.501, 4.896, 12.339], [-4.819, 4.472, 12.003], [-6.89, 4.753, 13.925], [-11.158, 6.503, 14.182], [-9.0, 3.082, 14.203], [-8.967, 5.775, 14.142], [-6.827, 7.415, 14.205], [-11.118, 3.984, 14.041], [-7.902, 6.548, 16.123], [-5.752, 3.106, 16.093], [-10.056, 4.82, 16.085], [-7.896, 3.969, 16.123], [-5.778, 5.655, 16.114], [-10.064, 7.41, 16.136], [-6.828, 4.809, 18.11], [-11.128, 6.54, 18.11], [-8.978, 3.077, 18.11], [-8.978, 5.675, 18.11], [-6.828, 7.406, 18.11], [-11.128, 3.943, 18.11], [-7.903, 6.54, 20.102], [-5.753, 3.077, 20.102], [-10.053, 4.809, 20.102], [-7.903, 3.943, 20.102], [-5.753, 5.675, 20.102], [-10.053, 7.406, 20.102]]}, "notes_on_the_results": {"known_limit": "The size of a negative barrier is unsure. Such a value says only that this method finds no barrier, with r²SCAN+rVV10's Fermi level above even HSE06's bulk conduction edge. Electrons can then enter the ceramic and bend its bands over 1 to 3 nm, so the value depends on the depth at which it's read, which here is the middle of a thin slab. On TiO₂ and titanates, and less so on NaTaO₃ and WO₃, a negative value may come more from the line-up than from bending, as it depends on which atoms place the edge. Which atoms place the edge correctly wasn't established.", "warnings": ["The ceramic's top, from which the height is taken, is at its highest O, and 0.38 Å above the bare face's. Of the atoms in its outer 1 Å, 1 of 4 O has risen by 0.38 Å, 2 of 4 Zn have risen by 0.34 to 0.44 Å and 1 of 4 O has sunk by 0.11 Å. The rest have kept their heights within 0.1 Å.", "By PET-MAD's energies of known phases, these two would react, by 0.40 eV an atom. This is their contact before any new phase has grown."]}, "run_times": ["search of a film's placings with PET-MAD (48 atoms): 64 s on 16 vCPUs (AMD EPYC).", "r²SCAN+rVV10 relaxation of a slab, 5 runs (24 to 48 atoms): 24 to 211 s each on 16 vCPUs (AMD EPYC, Intel Xeon).", "r²SCAN+rVV10 levels of a slab (48 atoms): 32 s on 16 vCPUs (Intel Xeon)."]}